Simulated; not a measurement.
{"formula": "MgPtAu", "space_group": "Cm", "property": "electric field gradients and quadrupole couplings", "method": {"name": "r²SCAN", "program": "dft", "known_error": "These runs use's own PAW data, which differ from the ground state's."}, "notes": ["The gradients are for atoms at rest. Vzz is the tensor's principal value of largest size. A coupling is the size of eQVzz/h, for the isotope's tabulated quadrupole moment Q (Stone, IAEA, INDC(NDS)-0833, 2021). A site's number counts its element's sites in the structure's order.", "Spin–orbit coupling is left out, which can move the gradients at and beside Pt and Au. In our tests it moved some heavy elements' by next to nothing, and Bi's in Bi₂Se₃ by over half."], "caution": "Some of these results are doubtful; see the notes after them.", "structure": {"cell": {"a": 8.814, "b": 4.087, "c": 5.61, "beta": 105.7}, "sites": [["Mg", "2a", 0, 0, 0], ["Mg", "2a", 0.3159, 0, 0.6396], ["Pt", "2a", 0.3279, 0, 0.1327], ["Pt", "2a", 0.6594, 0, 0.818], ["Au", "2a", 0.6582, 0, 0.3149], ["Au", "2a", 0.9872, 0, 0.4971]], "relaxed_in": "r²SCAN", "starting_structure": "a calculated one from the Open Quantum Materials Database"}, "values": {"sites": {"Mg1": {"Vzz_1e21_V_per_m2": 0.99, "asymmetry": 0.63, "isotope": "25Mg", "quadrupole_coupling_size_MHz": 4.78, "highest_NQR_line_MHz": 1.34}, "Mg2": {"Vzz_1e21_V_per_m2": -0.64, "asymmetry": 0.51, "isotope": "25Mg", "quadrupole_coupling_size_MHz": 3.08, "highest_NQR_line_MHz": 0.884}, "Pt1": {"Vzz_1e21_V_per_m2": 13.9, "asymmetry": 0.07}, "Pt2": {"Vzz_1e21_V_per_m2": 17.6, "asymmetry": 0.5}, "Au1": {"Vzz_1e21_V_per_m2": 14.8, "asymmetry": 0.97, "Vzz_axis": "along b", "isotope": "197Au", "quadrupole_coupling_size_MHz": 196, "highest_NQR_line_MHz": 112}, "Au2": {"Vzz_1e21_V_per_m2": 19.5, "asymmetry": 0.09, "Vzz_axis": "at 50° to its shortest bond (to Mg)", "isotope": "197Au", "quadrupole_coupling_size_MHz": 257, "highest_NQR_line_MHz": 129}}}, "ground_state": {"method": "r²SCAN", "program": "dft", "energy_above_hull_meV_per_atom": 35, "magnetic_order": "none"}, "notes_on_the_results": {"notes": ["By Löwdin's projections in the DFT code, Au1's d orbitals hold 9.76 electrons, and dxy + dx²−y² − (dxz + dyz)/2 − dz² is −0.03, with z along the axis of Vzz; Au2's d orbitals hold 9.76 electrons, and dxy + dx²−y² − (dxz + dyz)/2 − dz² is −0.02, with z along the axis of Vzz. These counts move charge from anions to cations, so they compare only between sites with like neighbours, and to about 0.03 electron. A positive imbalance makes Vzz more positive, but uneven p orbitals, which aren't counted, often outweigh it.", "The gradient at Pt1 and Pt2 is what is left of large parts that cancel.", "The gradient at Au1 and Au2 is less sure than the known error says. Those of linear gold(I) were 11 to 38% too small, and those of square-planar gold(III) up to 1.9 mm/s off, most of all where the measured one is near zero.", "At Mg1, Mg2, Pt1 and Pt2, a coarser mesh of k-points may change the gradient by up to a quarter, or by 0.04 × 10²¹ V/m² where it is small.", "We haven't compared a gradient at Pt1 and Pt2 with measurement, so the known error doesn't cover it.", "Where the asymmetry is near 1, Vzz's sign and axis say little."]}, "run_times": {"this_property": ["r²SCAN single point with electric field gradients (6 atoms, 4,320 k-points): 39 s on 16 vCPUs (Intel Xeon).", "r²SCAN single point with electric field gradients on a coarser k-mesh as a check (6 atoms, 1,944 k-points): 59 s on 4 vCPUs (Intel Xeon).", "r²SCAN single point (6 atoms, 972 k-points): 55 s on 4 vCPUs (AMD EPYC).", "Together these used 18 vCPU-minutes."]}}